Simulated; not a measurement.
{"formula": "Zr5C4N", "space_group": "Immm", "property": "electric field gradients and quadrupole couplings", "method": {"name": "r²SCAN", "program": "dft", "known_error": "In our tests on 74 crystals, 83 quadrupole couplings of various elements lay typically 10% from the measured ones, and within 25% four times in five, though small ones can be far off."}, "notes": ["The gradients are for atoms at rest. Vzz is the tensor's principal value of largest size. A coupling is the size of eQVzz/h, for the isotope's tabulated quadrupole moment Q (Stone, IAEA, INDC(NDS)-0833, 2021). A site's number counts its element's sites in the structure's order."], "caution": "Some of these results are doubtful; see the notes after them.", "structure": {"cell": {"a": 3.317, "b": 4.683, "c": 16.587}, "sites": [["Zr", "2a", 0, 0, 0], ["Zr", "4i", 0, 0, 0.2], ["Zr", "4i", 0, 0, 0.3988], ["C", "4j", 0.5, 0, 0.0987], ["C", "4j", 0.5, 0, 0.302], ["N", "2d", 0.5, 0, 0.5]], "relaxed_in": "r²SCAN", "starting_structure": "a calculated one from the Alexandria database"}, "values": {"sites": {"Zr1": {"Vzz_1e21_V_per_m2": 8.51, "asymmetry": 0.01, "isotope": "91Zr", "quadrupole_coupling_size_MHz": 36.2, "highest_NQR_line_MHz": 10.9}, "Zr2": {"Vzz_1e21_V_per_m2": -0.97, "asymmetry": 0.1, "isotope": "91Zr", "quadrupole_coupling_size_MHz": 4.13, "highest_NQR_line_MHz": 1.24}, "Zr3": {"Vzz_1e21_V_per_m2": -3.59, "asymmetry": 0.24, "isotope": "91Zr", "quadrupole_coupling_size_MHz": 15.3, "highest_NQR_line_MHz": 4.53}, "C1": {"Vzz_1e21_V_per_m2": 0.09, "asymmetry": 0.83}, "C2": {"Vzz_1e21_V_per_m2": 0.22, "asymmetry": 0.32}, "N": {"Vzz_1e21_V_per_m2": 0.65, "asymmetry": 0.79, "Vzz_axis": "along a", "isotope": "14N", "quadrupole_coupling_size_MHz": 0.32, "highest_NQR_line_MHz": 0.303}}}, "ground_state": {"method": "r²SCAN", "program": "dft", "energy_above_hull_meV_per_atom": 0, "magnetic_order": "none"}, "notes_on_the_results": {"notes": ["By Löwdin's projections, N's p orbital along the axis of Vzz holds 1.41 electrons, and the two across it 1.43 each on average. These counts move charge from anions to cations, so they compare only between sites with like neighbours, and to about 0.03 electron. In our tests an imbalance of under 0.2 electron followed the gradient poorly.", "At Zr1, Zr2, Zr3, C1 and C2, a coarser mesh of k-points may change the gradient by up to a quarter, or by 0.04 × 10²¹ V/m² where it is small.", "Where the asymmetry is near 1, Vzz's sign and axis say little."]}, "run_times": {"this_property": ["r²SCAN single point with electric field gradients, 2 runs (10 atoms): 12 s (1,620 k-points) and 19 s (3,125 k-points) on 16 vCPUs (AMD EPYC).", "r²SCAN single point (10 atoms, 675 k-points): 31 s on 4 vCPUs (AMD EPYC).", "Together these used 10 vCPU-minutes."]}}